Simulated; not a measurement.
{"formula": "Cs3Cm(PO4)2", "space_group": "P-3m1", "property": "refractive index and optical absorption", "method": {"name": "r²SCAN by independent particles, moved to HSE06's gap, without excitons, local fields, phonons or spin–orbit coupling", "program": "dft", "known_error": "We have no test on magnets, and in our tests on 54 other crystals with direct gaps over 1.2 eV, it missed the refractive index measured below the gap by 3% on average."}, "notes": ["In a magnet one shift for all transitions is crude, and those within an ion's own shell, which colour many such crystals, are missing. If p, d or f levels of Cm form a band edge, spin–orbit coupling mixes them, which can brighten a weak or forbidden transition, though not one that parity forbids, and can shrink the spread between polarisations. r²SCAN misplaces the f levels of Cm, so the transitions from or to them are unreliable.", "Spin–orbit coupling, which is left out, narrows the band gap by an estimated 0.52 eV, and may move the onsets by as much.", "The onsets share the error of HSE06's gap. We have no test on such magnets, and in our tests on four magnetic dioxides of actinides HSE06 missed the measured gap by 0.3 eV on average.", "The remaining notes are on the crystal's structure and ground state.", "Nearly all the compounds of Cm from which the hull is built are copies of like elements' compounds, so a missing competing phase is likelier than usual.", "The gap in r²SCAN is typically 20 to 30% too narrow, by our tests.", "With spin–orbit coupling a gap in r²SCAN is usually too narrow, so it needn't be nearer the real one than the gap without.", "r²SCAN can choose the wrong magnetic order, or give one to a crystal that really has none."], "caution": "The crystal's structure or ground state is in some doubt; see the notes after the results.", "structure": {"cell": {"a": 5.875, "c": 8.607}, "sites": [["Cs", "1a", 0, 0, 0], ["Cs", "2d", "1/3", "2/3", 0.2323], ["Cm", "1b", 0, 0, 0.5], ["P", "2d", "1/3", "2/3", 0.7159], ["O", "2d", "1/3", "2/3", 0.8929], ["O", "6i", 0.1896, 0.8104, 0.6546]], "relaxed_in": "r²SCAN", "starting_structure": "a guess, made by putting other elements into another crystal's structure, with its cell estimated from like compounds, by learned potentials and a fit to DFT's volumes"}, "values": {"refractive_index_at_long_wavelengths": 1.66, "electronic_permittivity": 2.74, "refractive_index_at_589_nm": 1.67, "refractive_index_at_589_nm_by_polarisation": {"across c": 1.68, "along c": 1.66}, "birefringence_at_long_wavelengths": 0.019, "birefringence_at_589_nm": 0.02, "abbe_number": 71, "onset_of_direct_absorption_at_1_per_μm_eV": 6.81, "onset_above_band_gap_eV": 0.68, "onset_of_direct_absorption_at_10_per_μm_eV": 7.78, "direct_absorption_at_589_nm_per_μm": 0, "efficiency_of_an_ideal_solar_cell_0.5_μm_thick_by_direct_absorption_percent": 0.0}, "ground_state": {"method": "r²SCAN", "program": "dft", "energy_above_hull_meV_per_atom": 0, "magnetic_order": "antiferromagnetic", "kind_of_order_is_decided_in_this_method": false}, "notes_on_the_results": {"notes": ["Every transition is moved up by 2.06 eV, which makes the least direct gap 6.32 eV, as in HSE06. The band gap in HSE06 is 6.12 eV, and without phonons nothing is absorbed between the two.", "The transition across r²SCAN's least direct gap is forbidden or nearly so: its Kane energy 2|p|²/m is under 0.01 eV. The first transition at that point whose mean Kane energy is 1 eV or more lies 2.15 eV higher.", "Direct absorption that is under 1 per μm, but can still matter in a thick piece, begins at the least direct gap of 6.32 eV.", "Some polarisation reaches 1 per μm at 6.74 eV, and at 7.07 eV all of them do, a spread of 0.33 eV. By axis, it is first reached at 6.78 eV across c and 7.07 eV along c. In between, the strongest absorption falls back to 1.7 per μm, at 6.84 eV.", "Up to 13 eV, the mean ε₂, smoothed by 0.1 eV, has peaks of 1.8 at 8.3 eV and 3.1 at 11.2 eV.", "The remaining notes are on the crystal's structure and ground state.", "The magnetic order is undecided, since the lowest states are too close to rank with confidence.", "The gap depends on the order: in r²SCAN and on the same k-points, another state, with a net moment of 7.0 μB per formula unit, has a gap that is 0.08 eV narrower."]}, "run_times": {"this_property": ["HSE06 single point with band energies (28 atoms, 16 k-points, bands at 5 k-points, spin-polarised): 12 min on 16 vCPUs (Intel Xeon).", "r²SCAN single point with independent-particle optics, 2 runs (28 atoms, 144 k-points, spin-polarised): 74 s (1 k-point for the optics, 79 empty bands) and 53 min (125 empty bands, k·p interpolation between the k-points) on 16 vCPUs.", "Together these used 18 vCPU-hours."]}}